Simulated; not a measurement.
{"stack_from_the_bottom_up": "C54 TiSi2(001) | about 3 Cl atoms per nm² | C54 TiSi2(001)", "subject": "The electrical resistance and the adhesion of a join that holds foreign atoms, such as an etch, a precursor or the air leaves, as at the floor of a via in a chip's wiring.", "series": ["Conductors on both sides of about 3 Cl atoms per nm² (what changes is the conductor)", "Cl between two crystals of C54 TiSi2(001) (what changes is its amount)", "About 3 foreign atoms per nm² between two crystals of C54 TiSi2(001) (what changes is their element)"], "method": {"structure": "Plane-wave PAW r²SCAN in our DFT code, at 0 K, with a smooth cutoff centred on 450 eV and no spin–orbit coupling. The slab has 98 atoms and 59 Å², with vacuum beyond it and a dipole correction. Its crystals share one plane lattice, at which each bulk was relaxed along the normal. Each lead's outer planes keep that bulk's spacing, and the upper ones move as one block. The rest was relaxed with 12 k-points in the plane and 0.2 eV of Gaussian smearing, without spin.", "search": "The learned potentials PET-MAD-XS and PET-MAD proposed forms, in 1,620 relaxations and short anneals. Those varied each crystal's translation and twin, the foreign atoms' places, those of a compound's unlike atoms, and the number of each lead's atoms at its face (by whole formula units), which come from or go to its bulk. 2 of 4 independent searches ended within 0.01 J/m² of PET-MAD's lowest. r²SCAN relaxed 14 forms, and the lowest that kept both leads' crystals whole is given. The faces, their orientation and the repeat were chosen, and the foreign atoms were kept at the join and from forming a gas's molecules, so their loss wasn't tried.", "resistance": "Landauer transmission at zero bias between two semi-infinite perfect crystals, from plane-wave PAW DFT in our DFT code, in r²SCAN, PBEsol and LAK (the meta-GGA of Lebeda, Aschebrock and Kümmel), all on one structure. The junction's potential comes from a slab of 197 atoms, with about 15 Å or more of each crystal, k-points that span 38 Å or more, a Gaussian smearing of 0.1 eV and no search for lower electronic states. Each crystal's potential comes from a bulk run of its own. The plane waves fade out smoothly around 360 eV in r²SCAN, 390 eV in PBEsol and 570 eV in LAK. The conductance per area, G, is averaged over the electrons' energies at 300 K, with the atoms at rest, and is summed over 100 inequivalent k-points in r²SCAN, on a fixed mesh of 14×14. With G₁ and G₂ the perfect crystals' ballistic conductances, the specific resistance is 1/G − (1/G₁ + 1/G₂)/2, a formula that takes the arriving electrons' directions to be randomised. 1 fΩ m² is 10⁻¹⁵ Ω m².", "adhesion": "The work of separation is the least that was found for a cut at the join, with the foreign atoms free to take any place on either face, so a fast crack may need more. The leads' atoms only relax after each such move, though that can rebuild a face. None comes from or goes to the bulk on parting, so the faces keep any vacancies of the join. The potentials relaxed 690 partings, and r²SCAN their best 6. Those came from two independent searches, whose works differed by 0.02 J/m² (0.9%). They tried other places for the foreign atoms only in cuts that ran among them or within about a plane of the nearest, though then from any depth, and only relaxed the other cuts. Each half keeps the stack's plane lattice, and was shaken and relaxed by r²SCAN, with no other search for reconstructions. The energies are single points with 28 k-points and 0.15 eV of smearing, extrapolated to none, each with a search for lower electronic states, which tries other magnetic orders in r²SCAN only. PBEsol and RPBE use r²SCAN's structures, scaled evenly to their own mean volume of the two leads."}, "checks_and_errors": {"resistance": "This method missed its lab check. On sharp joins of 27 pairs of elemental metals, the main method differed from the resistances measured in cold, mostly sputtered multilayers by a factor of 1.8 on average, with 16 too high, and several off by over threefold. A magnet counted by a quarter of the sum of its two spins' resistances. Without the 4 pairs that mix most in those samples the mean factor was 1.6. Where two pairs' measurements differ by over 75%, it ordered them rightly 83% of the time. Through a layer of h-BN it was many orders of magnitude under the one measurement, whose transferred sheet may not have been in clean contact. We found no usable measurement for a conducting liner, a residue or a compound's join. As a second code, SIESTA with TBtrans repeated 88 of our smaller junctions in PBEsol, on the same structures and by the same formula. Of those, 53 had a liner or residue, and 81 were drawn at random. It gave no result on 2 more. It hadn't finished 2 more. Our DFT code's whole resistance differed from SIESTA's by a median 1.9%, and by at most 17%.", "adhesion": "Works of adhesion missed our lab check, on 12 similar pairs, nearly all with Cu. Clean cells at 0 K differed from the measurements, most of which were made hot, by 99% of their size on average (10 too high).", "our_tests_of_these_stacks": "In 12 stacks, longer leads with refined k-points moved the resistance by under 4%, but by 9% through graphene. In eight, denser k-points moved the work by under 1%. The structure is far less sure. Nearly tied forms have differed twofold in resistance. In ten such joins a repeat of 1.6 to 2 times the area, with nearly the same amount, changed the resistance by a median 11% and by up to 33%. It changed the work by a median 11% and by up to 43%, except that the weakest join's doubled. Those changes include any misses of the searches. In 12 drawn at random, a search of twice the effort from another seed ended over 0.01 J/m² lower twice and higher twice, by up to 0.09 J/m² (about 4% of a typical work). ", "limits": "A join with foreign atoms is in the lowest form that was found with the conductors' faces free to rearrange, and not as a process would leave it. Leads of one conductor are aligned or twinned, so their clean join has no ordinary grain boundary and little or no resistance, whereas two conductors' has its own. The repeat is too small for wide islands. Semilocal functionals can make an oxide or a halide conduct too well."}, "layers_in_r²SCAN": {"lower TiSi2": {"crystal": "C54", "axes_of_its_indices_A": [4.8, 8.2, 8.5], "surface_cells": 3, "principal_strains_in_the_plane_percent": [0.0, 0.0], "strain_along_the_normal_percent": 0.0}, "Cl": {"atoms": {"Cl": 2}, "atoms_per_nm2": 3.4, "range_of_their_heights_A": 2.31}, "upper TiSi2": {"crystal": "C54", "axes_of_its_indices_A": [4.8, 8.2, 8.5], "surface_cells": 3, "principal_strains_in_the_plane_percent": [0.0, 0.0], "strain_along_the_normal_percent": 0.0, "least_angle_between_its_closest_rows_and_those_of_the_crystal_below_deg": 0}, "the_conductor's_atoms_at_the_join_beyond_two_perfect_faces": 6}, "resistance": {"by_method": {"r²SCAN": {"specific_resistance_fOhm_m2": 2.04, "conductance_per_fOhm_m2": 0.2565, "perfect_crystal's_ballistic_conductance_per_fOhm_m2": 0.539, "percent_of_channels_reflected": 52.4, "change_in_the_resistance_on_every_other_k_point_percent": -1.3}, "PBEsol": {"specific_resistance_fOhm_m2": 2.05, "conductance_per_fOhm_m2": 0.2556, "perfect_crystal's_ballistic_conductance_per_fOhm_m2": 0.538, "percent_of_channels_reflected": 52.5, "change_in_the_resistance_on_every_other_k_point_percent": -2.1}, "LAK": {"specific_resistance_fOhm_m2": 2.02, "conductance_per_fOhm_m2": 0.2589, "perfect_crystal's_ballistic_conductance_per_fOhm_m2": 0.543, "percent_of_channels_reflected": 52.3, "change_in_the_resistance_on_every_other_k_point_percent": -0.7}}, "range_across_methods_as_percent_of_their_mean": 1.6, "what_it_adds_to_a_via_of_10_by_10_nm_in_r²SCAN_ohm": 20.4}, "adhesion": {"the weakest cut": {"work_of_separation_J_m2": {"r²SCAN": 1.88, "PBEsol": 2.43, "RPBE": 1.49}, "Cl_atoms_on_each_half": {"lower": 0, "upper": 2}, "outer_layers_of_each_relaxed_half_ending_at_its_face": {"lower": "6 Si + 3 Ti / 6 Si + 3 Ti / 1 Si", "upper": "6 Si + 3 Ti / 3 Si + 2 Ti + 1 Cl (over 0.9 Å) / 1 Cl"}, "work_functions_of_the_parted_faces_in_r²SCAN_eV": {"lower half": 4.51, "upper half": 4.29}}}, "other_low_forms": [{"r²SCAN_energy_over_the_given_form_J_m2": 0.076, "r²SCAN_specific_resistance_fOhm_m2": 2.16}, {"r²SCAN_energy_over_the_given_form_J_m2": 0.14, "r²SCAN_specific_resistance_fOhm_m2": 2.05}], "with_copper_for_comparison": {"Cu(111) | about 3 Cl atoms per nm² | Cu(111)": {"specific_resistance_fOhm_m2": {"r²SCAN": 0.393, "PBEsol": 0.374, "LAK": 0.411}, "work_of_separation_J_m2": {"r²SCAN": 1.85, "PBEsol": 2.05, "RPBE": 1.1}}}, "bonds_and_charges_in_r²SCAN": {"Cl": {"its_atoms": {"Cl": {"atoms": 2, "mean_bader_charge_e": -0.78}}, "their_neighbours": {"Cl-Si": {"shortest_A": 2.71}, "Cl-Cl": {"shortest_A": 2.9}, "Cl-Ti": {"shortest_A": 2.48, "within_2.96_A": {"for_each_atom": 4.0, "mean_A": 2.59}}}, "the_leads'_atoms_within_its_range_of_heights": {"Ti": {"atoms": 3, "mean_bader_charge_e": 1.28}, "Si": {"atoms": 9, "mean_bader_charge_e": -0.55}}, "the_leads'_atoms_that_it_touches_beyond_that_range": {"Ti": {"atoms": 4, "mean_bader_charge_e": 1.29}}}, "the leads' deeper relaxed planes": {"lower TiSi2": {"Si": {"atoms": 12, "mean_bader_charge_e": -0.62}, "Ti": {"atoms": 6, "mean_bader_charge_e": 1.25}}, "upper TiSi2": {"Ti": {"atoms": 5, "mean_bader_charge_e": 1.25}, "Si": {"atoms": 12, "mean_bader_charge_e": -0.62}}}, "net_bader_charge_e_per_nm2": {"Cl": -2.7}}, "notes": ["From the bottom up, the repeat's layers of atoms around the Cl are 6 Si + 3 Ti / 5 Si + 2 Ti + 1 Cl / 5 Si + 3 Ti + 1 Cl / 6 Si + 3 Ti, with 2.2, 2.2 and 2.2 Å between their mean heights. The plane there that the fewest bonds between the leads' atoms cross has 72% as many as in the lower crystal, counting a bond as fading from 2.62 to 2.93 Å.", "On parting, 6 Si of the leads moved by over 1 Å (up to 3.4), and the work includes whatever that rebuilding gains.", "r²SCAN found moments of up to 0.5 μB in the upper half, counting the slab's far faces. The other methods' single points lost them, so those moments may be an artefact of r²SCAN."], "structure": {"about": "The relaxed slab. Its first 18 atoms and its next 18 are perfect crystal, which the lower and the upper lead continue.", "cell_A": [[8.2279, 0.0, 0.0], [-4.1139, 7.1682, 0.0], [0.0, 0.0, 35.0]], "atoms_A": [["Si", 2.777, 4.779, 8.63], ["Si", -1.337, 2.389, 8.63], ["Si", 2.777, 0.0, 8.63], ["Si", 1.337, 2.389, 8.63], ["Si", 5.451, 0.0, 8.63], ["Si", 5.451, 4.779, 8.63], ["Ti", 0.0, 4.779, 8.63], ["Ti", 4.114, 2.389, 8.63], ["Ti", 0.0, 0.0, 8.63], ["Si", 3.394, 3.584, 6.5], ["Si", 7.508, 1.195, 6.5], ["Si", -0.72, 5.973, 6.5], ["Si", 0.72, 3.584, 6.5], ["Si", 4.834, 1.195, 6.5], ["Si", -3.394, 5.973, 6.5], ["Ti", 2.057, 5.973, 6.5], ["Ti", -2.057, 3.584, 6.5], ["Ti", 2.057, 1.195, 6.5], ["Ti", 6.242, 1.176, 25.888], ["Ti", 2.128, 3.566, 25.888], ["Ti", -1.986, 5.955, 25.888], ["Si", -0.649, 3.566, 25.888], ["Si", 3.465, 5.955, 25.888], ["Si", 3.465, 1.176, 25.888], ["Si", 4.904, 3.566, 25.888], ["Si", 0.791, 5.955, 25.888], ["Si", 0.791, 1.176, 25.888], ["Ti", 0.071, 2.371, 28.019], ["Ti", 4.185, 4.76, 28.019], ["Ti", 0.071, 7.15, 28.019], ["Si", -1.266, 4.76, 28.019], ["Si", 2.848, 7.15, 28.019], ["Si", 2.848, 2.371, 28.019], ["Si", 5.522, 2.371, 28.019], ["Si", 1.408, 4.76, 28.019], ["Si", -2.706, 7.15, 28.019], ["Si", -2.503, 7.058, 19.498], ["Si", 3.377, 3.617, 15.047], ["Si", 4.776, 1.342, 14.847], ["Si", -3.466, 6.062, 15.154], ["Si", 0.723, 3.544, 15.09], ["Si", -0.842, 5.969, 15.013], ["Ti", 2.07, 1.202, 15.017], ["Ti", 2.022, 5.989, 15.085], ["Ti", 6.152, 3.57, 15.072], ["Si", 2.776, 2.388, 12.896], ["Si", 6.902, 0.007, 12.915], ["Si", -1.341, 4.768, 12.907], ["Si", -2.806, 7.149, 12.913], ["Si", 1.323, 4.781, 12.915], ["Si", 5.504, 2.44, 12.84], ["Ti", 0.003, 2.387, 12.91], ["Ti", -0.009, 7.152, 12.897], ["Ti", 4.113, 4.791, 12.911], ["Si", 3.392, 1.199, 10.779], ["Si", 3.386, 5.982, 10.784], ["Si", -0.722, 3.585, 10.776], ["Si", 0.733, 1.186, 10.784], ["Si", 0.731, 5.965, 10.78], ["Si", 4.823, 3.594, 10.768], ["Ti", 2.057, 3.588, 10.775], ["Ti", 6.175, 1.193, 10.759], ["Ti", -2.056, 5.97, 10.769], ["Ti", 4.129, 4.794, 19.467], ["Ti", 0.12, 7.127, 19.36], ["Ti", 0.021, 2.339, 19.492], ["Si", 2.753, 2.364, 19.387], ["Si", 1.408, 4.56, 19.423], ["Si", -1.341, 4.808, 19.386], ["Si", 2.74, 4.499, 17.219], ["Si", -1.273, 2.599, 17.261], ["Si", 5.449, 2.501, 19.404], ["Ti", 2.16, 5.975, 21.536], ["Ti", 2.118, 1.18, 21.607], ["Ti", -1.968, 3.557, 21.568], ["Si", -0.597, 1.315, 21.8], ["Si", 3.454, 3.533, 21.573], ["Si", -0.651, 5.943, 21.562], ["Si", 4.897, 1.191, 21.567], ["Si", 0.808, 3.598, 21.607], ["Si", -3.233, 5.934, 21.645], ["Ti", -4.036, 7.136, 23.765], ["Ti", 4.177, 2.364, 23.735], ["Ti", 0.078, 4.776, 23.749], ["Si", -1.302, 2.42, 23.791], ["Si", 2.867, 4.759, 23.718], ["Si", -1.24, 7.137, 23.728], ["Si", 1.398, 7.15, 23.714], ["Si", 1.398, 2.376, 23.741], ["Si", -2.715, 4.741, 23.741], ["Si", 5.451, 4.783, 17.243], ["Ti", 0.048, 4.883, 17.195], ["Cl", 2.954, 7.078, 19.442], ["Si", -1.754, 7.06, 17.182], ["Ti", 4.148, 2.301, 17.187], ["Si", 7.54, 1.16, 15.083], ["Si", 1.366, 2.387, 17.244], ["Cl", 1.204, 7.154, 17.129]]}, "run_times": ["r²SCAN relaxation of a bulk crystal, in our DFT code (6 atoms): 24 s on 16 vCPUs (AMD EPYC).", "r²SCAN relaxation of the bulk crystals on their common plane lattice, in our DFT code (6 atoms): 42 s on 16 vCPUs (AMD EPYC).", "search for the stack's forms with the learned potentials PET-MAD-XS and PET-MAD, 4 runs (98 atoms): 1,121 to 2,709 s each on 16 vCPUs (AMD EPYC, Intel Xeon).", "r²SCAN relaxation of the stack, in our DFT code, 14 runs (89 to 98 atoms): 76 to 765 s each on 16 vCPUs (AMD EPYC, AMD EPYC 9755, AMD EPYC 9R45, Intel Xeon, Intel Xeon 6975P-C, Intel Xeon Platinum 8259CL, Intel Xeon Platinum 8488C).", "r²SCAN single point of a strained bulk crystal, in our DFT code (6 atoms): 46 s on 16 vCPUs (AMD EPYC).", "r²SCAN single point, in our DFT code, 6 runs (46 to 98 atoms): 456 to 1,995 s each on 16 vCPUs (AMD EPYC, AMD EPYC 9755, Intel Xeon, Intel Xeon 6975P-C).", "search for the weakest cut with the learned potentials PET-MAD-XS and PET-MAD, 2 runs (98 atoms): 190 to 211 s each on 16 vCPUs (AMD EPYC, Intel Xeon).", "r²SCAN relaxation of one of the parted halves, in our DFT code, 13 runs (45 to 53 atoms): 48 to 239 s each on 16 vCPUs (AMD EPYC, AMD EPYC 9755, Intel Xeon, Intel Xeon 6975P-C).", "PBEsol relaxation of a bulk crystal, in our DFT code (6 atoms): 32 s on 16 vCPUs (AMD EPYC).", "PBEsol single point, in our DFT code, 3 runs (46 to 98 atoms): 76 to 459 s each on 16 vCPUs (AMD EPYC, Intel Xeon).", "RPBE relaxation of a bulk crystal, in our DFT code (6 atoms): 37 s on 16 vCPUs (AMD EPYC).", "RPBE single point, in our DFT code, 3 runs (46 to 98 atoms): 185 to 499 s each on 16 vCPUs (AMD EPYC 9755, Intel Xeon, Intel Xeon 6975P-C).", "r²SCAN transmission in our DFT code, 3 runs (197 atoms): 53 to 57 s each on one H100.", "PBEsol transmission in our DFT code (197 atoms): 73 s on one H100.", "LAK transmission in our DFT code (197 atoms): 94 s on one H100."]}